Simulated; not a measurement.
{"formula": "BaV8O21", "space_group": "P-1", "property": "point defect", "of": {"defect": "Si on V's site", "site": ["V", "2i", 0.4553, 0.1803, 0.0753]}, "method": {"name": "HSE06 supercell at one k-point, with the atoms held where r²SCAN left them after a search in PBEsol, and corrected for its size", "program": "VASP 6.6.1, with our DFT code for the band gap and the permittivities, and pydefect 0.10.1 for the correction"}, "notes": ["But for a few atoms, the crystal's cell is nearly 2 copies of a smaller one. The smaller cell's bands and phonon branches are folded into this one's zone, so a gap may be direct, or a state or mode lie at Γ, only by that folding.", "The remaining notes are on the crystal's structure and ground state.", "The gap in r²SCAN is typically 20 to 30% too narrow, by our tests."], "caution": "Some of these results are doubtful; see the notes after them.", "structure": {"cell": {"a": 7.108, "b": 7.745, "c": 14.863, "alpha": 89.04, "beta": 89.86, "gamma": 76.87}, "sites": [["Ba", "2i", 0.2364, 0.053, 0.689], ["V", "2i", 0.0445, 0.8197, 0.9249], ["V", "2i", 0.083, 0.6637, 0.5214], ["V", "2i", 0.0712, 0.6195, 0.7293], ["V", "2i", 0.1568, 0.3772, 0.9275], ["V", "2i", 0.3426, 0.625, 0.0725], ["V", "2i", 0.4306, 0.3813, 0.269], ["V", "2i", 0.4117, 0.3397, 0.4762], ["V", "2i", 0.4553, 0.1803, 0.0753], ["O", "1a", 0, 0, 0], ["O", "1d", 0.5, 0, 0], ["O", "2i", 0.0249, 0.9098, 0.8264], ["O", "2i", 0.0319, 0.8154, 0.4455], ["O", "2i", 0.0639, 0.7698, 0.6242], ["O", "2i", 0.0959, 0.6111, 0.0335], ["O", "2i", 0.1071, 0.5716, 0.8587], ["O", "2i", 0.1423, 0.4236, 0.4667], ["O", "2i", 0.1325, 0.4251, 0.6878], ["O", "2i", 0.1727, 0.3335, 0.2611], ["O", "2i", 0.1913, 0.2344, 0.0492], ["O", "2i", 0.1931, 0.2236, 0.8555], ["O", "2i", 0.303, 0.7777, 0.1427], ["O", "2i", 0.3086, 0.765, 0.9514], ["O", "2i", 0.321, 0.6861, 0.7428], ["O", "2i", 0.3526, 0.5862, 0.523], ["O", "2i", 0.3907, 0.5706, 0.3123], ["O", "2i", 0.3927, 0.4274, 0.1408], ["O", "2i", 0.4026, 0.3872, 0.9652], ["O", "2i", 0.4324, 0.191, 0.5536], ["O", "2i", 0.4489, 0.2289, 0.3752], ["O", "2i", 0.4837, 0.0892, 0.1734]], "relaxed_in": "r²SCAN", "starting_structure": "a calculated one from the Materials Project"}, "values": {"stable_charges": null, "transition_levels": null}, "ground_state": {"method": "r²SCAN", "program": "our DFT code", "energy_above_hull_meV_per_atom": 9, "magnetic_order": "none"}, "notes_on_the_results": {"notes": ["Charges from +3 to −1 were calculated, in a supercell of 120 atoms whose images lie 9.2 Å apart. There, at one mean-value k-point, away from Γ, VASP relaxed 19 defect structures with PBEsol, and then, with r²SCAN, the best at each charge that the defect held. A relaxation stops, often at its first step in the second functional, once it is predicted to gain under 4 meV more in the first or 8 meV in the second, and that gain is counted. One that runs out of steps may have up to 50 meV left. The size correction (after Kumagai and Oba) uses a static permittivity of 13 to 31 by axis. Of two sites it is on the one that is lowest at a charge of −1, by 0.45 eV in PBEsol. Its other charges were started only there, and on another site its levels may differ. Of the eight sites that V has, only three were calculated.", "VASP then ran HSE06 on five of the defect's structures and on the perfect cell, with the atoms held. Those are the states that were stable in r²SCAN or might become so, and the hybrid hasn't tested any other charge. The valence-band top is the perfect cell's highest level, moved by r²SCAN's step from its k-point to the true top, and the gap of 2.4 eV is HSE06's by our DFT code.", "Its levels in HSE06 aren't settled, since not every run finished soundly.", "Counting from the valence-band top, the study from r²SCAN's energies, in the same gap, has (+2/+1) at 1.22 eV; (+1/0) at 1.38 eV; (0/−1) at 1.54 eV.", "These further numbers aren't settled. By HSE06's own states, at +2, +1, 0 and −1, (+2/+1) lies 1.02 eV below the conduction-band bottom, and (+1/−1) lies 0.75 eV below the conduction-band bottom."], "on_the_method": {"known_error": "Only two deep acceptors' levels were checked, which were 0.06 and 0.13 eV deeper than measured."}}, "run_times": {"this_property": ["Our DFT code, r²SCAN single point (60 atoms, 18 k-points): 47 s on 4 vCPUs (Intel Xeon 6975P-C).", "Our DFT code, HSE06 single point (60 atoms, 12 k-points): 5.7 min on 32 vCPUs (Intel Xeon).", "Our DFT code, r²SCAN single point with band energies (60 atoms, 24 k-points, bands at 4 k-points): 18 s on 16 vCPUs (AMD EPYC).", "Our DFT code, r²SCAN DFPT Γ-point phonons, permittivity and Born charges with their ground state (60 atoms, 32 k-points, further k-points of its own for the field's response): 32 min on 16 vCPUs (AMD EPYC).", "pydefect, finite-size charge corrections, 22 runs: 2 to 4 s each on 4 vCPUs, summing to 58 s.", "Its runs, timed or not, include those on the perfect crystal, and the semilocal search for the defect's structures."]}}